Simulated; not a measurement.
{"formula": "Mn5Sn", "space_group": "Cmmm", "property": "relaxed structure and formation energy", "method": {"name": "r²SCAN", "program": "dft", "known_error": "On magnetic metals in our tests, it missed measured formation enthalpies by 0.08 eV per atom and volumes by 2% on average. Its competing phases and elements may have used one too. Put on one zero, their energies agreed within 0.13 meV per atom in nine of ten, but about one magnetic run in fifty ended in another state."}, "notes": ["A learned potential took the relaxation's first steps, and DFT finished it. No distortion of lower symmetry was looked for, except any that an order of spins or orbitals brings, so the crystal may be unstable against one.", "The values with spin–orbit coupling rest on a further run, with no atom moved and the spins started along c. All the others leave it out.", "The hull is built from a list of measured and predicted phases of these elements, in the same method. Most of those were relaxed by a learned potential and then loosely by DFT, which in a few left the potential's cell as it was.", "In our tests the cohesive energies of 22 transition metals missed by 0.4 eV per atom on average, and a compound carries its elements' errors in proportion.", "The states at the Fermi level are averaged over about 0.1 eV.", "A label such as Mn1 counts that element's sites, in the structure's order.", "Our list of phases has no other structure of this formula, so none was compared.", "r²SCAN puts grey tin, the reference for Sn, about 0.1 eV per atom too far below white tin, the metal (against the real difference in Mehl et al., arXiv:2010.07168). So a metal's formation energy can be about 0.1 eV too high for each Sn atom, as our fit to measured intermetallics also finds, with a wide scatter. That changes its energy above the hull only where elemental Sn is a competing phase.", "r²SCAN can give a metal moments that are too large, or that the real one lacks, and can choose the wrong order.", "r²SCAN's large moments on Mn made several metals' volumes over 5% too large in our tests."], "values": {"formation_energy_eV_per_atom": -0.044, "energy_above_hull_meV_per_atom": 0, "cohesive_energy_eV_per_atom": 3.28, "band_gap_eV": 0.0, "states_at_fermi_level_per_eV_per_atom": 0.48, "unenhanced_sommerfeld_coefficient_mJ_per_K2_per_mol_of_atoms": 1.13, "density_g_per_cm3": 6.75, "volume_Å3_per_atom": 16.14, "magnetic_order": "antiferromagnetic", "kind_of_order_is_decided_in_this_method": true, "net_moment_μB_per_formula_unit": 0.0, "formation_energy_with_spin_orbit_eV_per_atom": -0.044, "band_gap_with_spin_orbit_eV": 0.0, "states_at_fermi_level_with_spin_orbit_per_eV_per_atom": 0.48, "dimensions_of_bonding": 3, "is_polar": false, "nearest_neighbours_Å": {"Mn–Mn": 2.67, "Mn–Sn": 2.87}, "neighbours": {"Mn1": "8 Mn (4 at 2.87 and 4 at 2.90 Å) and 4 Sn at 2.87 Å [cuboctahedron]", "Mn2": "10 Mn (2 at 2.70, 2 at 2.72 and 6 at 2.87 Å) and 2 Sn at 2.87 Å [cuboctahedron]", "Mn3": "10 Mn at 2.67 to 2.90 Å and 2 Sn at 2.90 Å [cuboctahedron]", "Sn": "12 Mn (8 at 2.87 and 4 at 2.90 Å) [cuboctahedron]"}, "lowest_mixture_of_other_formulas": [{"formula": "Mn3Sn", "space_group": "Pm-3m", "share_of_atoms": 0.667, "formation_energy_eV_per_atom": -0.056, "structure_is_by_analogy": true}, {"formula": "Mn", "share_of_atoms": 0.333}], "energy_above_that_mixture_meV_per_atom": -7}, "structure": {"cell": {"a": 4.06, "b": 11.736, "c": 4.064}, "sites": [["Mn", "2a", 0, 0, 0], ["Mn", "4i", 0, 0.3273, 0], ["Mn", "4j", 0, 0.1759, 0.5], ["Sn", "2c", 0.5, 0, 0.5]], "relaxed_in": "r²SCAN", "before_relaxation": {"source": "a calculated one from the Alexandria database", "space_group": "Cmmm", "cell": {"a": 3.908, "b": 10.223, "c": 3.879}, "sites": [["Mn", "2a", 0, 0, 0], ["Mn", "4i", 0, 0.3148, 0], ["Mn", "4j", 0, 0.1847, 0.5], ["Sn", "2c", 0.5, 0, 0.5]]}}, "notes_on_the_results": {"notes": ["The formation energy is relative to antiferromagnetic δ-Mn (lower in r²SCAN than its usual form) and grey Sn.", "The Mn₃Sn in the mixture lies 17 meV per atom below a measured form, which is in space group P6_3/mmc (COD 1522909)."]}, "run_times": {"relaxation_and_ground_state": ["The learned potential PET-OMat, first guess at the structure, which DFT may not use (6 atoms): 9 s on 4 vCPUs (AMD EPYC).", "r²SCAN single point (6 atoms, 120 k-points, spin-polarised): 2.0 min on 4 vCPUs (AMD EPYC).", "r²SCAN relaxation, 10 runs (spin-polarised): from 9 s (6 atoms, 378 k-points, 4 steps) to 34 s (6 atoms, 864 k-points, 5 steps) on 16 vCPUs (AMD EPYC), summing to 3.8 min.", "r²SCAN single point, 27 runs (6 atoms, spin-polarised): from 14 s (576 k-points, light settings) to 55 s (864 k-points) on 4 vCPUs (AMD EPYC), summing to 9.2 min.", "r²SCAN single point, 22 runs (12 atoms, spin-polarised): from 9 s (240 k-points, light settings) to 19 s (270 k-points, light settings) on 16 vCPUs (AMD EPYC), summing to 4.6 min.", "r²SCAN single point with band energies (12 atoms, 432 k-points, bands at 216 k-points, spin-polarised): 28 s on 16 vCPUs (AMD EPYC).", "r²SCAN single point with density of states (12 atoms, 96 k-points, 768-point k-mesh for the density of states, spin-polarised): 19 s on 16 vCPUs (AMD EPYC).", "r²SCAN+SOC single point with density of states (12 atoms, 96 k-points, 768-point k-mesh for the density of states): 3.7 min on 16 vCPUs (AMD EPYC).", "Together these used 4.2 vCPU-hours."]}}